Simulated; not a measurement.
{"material": "amorphous SiO₂/largely crystalline HfO₂ with an oxide layer of 50% Gd and 50% Y", "family": "dipole layers between amorphous silica and largely crystalline hafnia", "design": {"dopant": "Y", "codopant": "Gd", "share": 50}, "added_cations_1e14_per_cm2": {"Gd": 3.63, "Y": 3.63}, "method": "Learned potentials made this structure. NEP89 quenched the two films, and PET-MAD relaxed them, and then, with every mass set to 25 u, melted the middle of the stack at 5000 K, held it at 3200 K for 4.5 ps, cooled it to 1400 K in 9 ps and then to 100 K, and relaxed it. r²SCAN in VASP at 420 eV (PAW, Γ point, dipole correction) then relaxed it for up to 12 steps, towards 0.12 eV/Å. Atoms tagged 0 stayed where the potentials put them, and those tagged 2 moved as one body. A threshold shift is the vacuum step of a blank, which is the same stack with a layer of HfO₂, less this stack's. The learned potential is poor for open 4f shells, so it melted Y in place of Gd, and only the DFT relaxation tells the two apart. There Gd is trivalent, with its 4f electrons held in the core, so their levels are left out of the gap. Our DFT code has no PAW file of Eu, Gd or Yb with 4f in the core, so VASP calculated these cells. The undoped ones are our DFT code's.", "check_against_measurements": "This method missed its check: for six elements, differences between mean shifts were 0.32 V off, where 0.25 was allowed and predicting no change gives 0.44. That supports a large change's direction, and not its size. The other quantities are unchecked. Measured with Gd alone, in other stacks: about −0.35 V from a cap of unknown dose, though +0.11 V without the gate's silicon overlayer (Caraveo-Frescas et al., Applied Physics Letters, 2012). Measured with Y alone, in other stacks: −0.14 V for 0.1 nm of its oxide, and −0.22 V for 0.7 nm (Zheng et al., IEEE Transactions on Electron Devices, 2022).", "limits": "There is no silicon channel, gate metal or fixed charge, and the layer was put at the interface by hand. The potentials have no explicit long-range electrostatics. PET-MAD's energies favour large dipoles more than r²SCAN's do, so it probably exaggerates differences between layers. The slab's free faces can set its gap. The melt's height is fixed by an assumed volume for each oxide, which the added thickness mostly repeats.", "note": "This is one small glass. Its step scatters from glass to glass by 0.6 to 1.2 V, depending on the layer, so only the mean of many is a prediction. A state's shares are of its weight inside VASP's PAW spheres, and another division would give other shares.", "zero_of_the_shifts": "The blank only adds HfO₂ to HfO₂, which should shift nothing, yet its vacuum step lies 0.26 ± 0.05 V from that of the stack with no layer, for an unknown cause. So the zero of these shifts is unsure by about that much, and those from the blank were mostly more negative than the measured ones.", "threshold_shift_of_all_cells_V": {"mean": -0.5, "standard_error": 0.072, "cells": 128, "mean_from_the_stack_with_no_layer": -0.236}, "r2SCAN": {"vacuum_step_hafnia_less_silica_eV": -0.809, "slab_gap_eV": 4.398, "highest_filled_state_shares": {"Si": 0.0, "O": 0.95, "Hf": 0.05, "Y": 0.0, "Gd": 0.0}, "lowest_empty_state_shares": {"Si": 0.0, "O": 0.17, "Hf": 0.7, "Y": 0.01, "Gd": 0.11}, "threshold_shift_V": -1.166, "largest_force_left_eV_per_angstrom": 0.303, "dopants": {"Gd": {"effective_coordination_number": 5.88, "oxygen_bond_angstrom": 2.286, "share_of_its_oxygens_on_Si": 0.32, "share_of_its_oxygens_on_Hf": 0.77}, "Y": {"effective_coordination_number": 4.84, "oxygen_bond_angstrom": 2.236, "share_of_its_oxygens_on_Si": 0.65, "share_of_its_oxygens_on_Hf": 0.29}}, "Si_O_Si_bridges": 41, "oxygens_on_one_Si": 14, "O_O_bonds": 0}, "structure_from_the_learned_potentials": {"cell_angstrom": [10.5, 10.5, 29.0], "elements": "Si Si O O O Si O Si Si O O Si O O Si O O O O O O Si O O Si Si Si Si O O O Si O O O O Si O Si O O O O O Si O O O Si O O Si O Si O O Si O O O Si O Si O O O O O Si O Si O O O O Hf O Hf O Hf O O Hf O Hf Hf O O Hf O O O Hf O Hf O Hf O O O Hf O Hf O Hf Hf O Hf O O O O O O O O O O O O Hf O O O O Hf Hf O O Hf O O O Hf Hf Hf O Hf O O Hf O O O O O O O Y O Gd O O O O Y Y Y O O Gd Gd O Gd", "tags": "01101100010001111011011010111101100111011111110010010011101000001100010021211111222212222112121221111122111221211121212122121212122221222111221111111111111111111111", "positions_angstrom": [[5.265, 9.789, 6.161], [7.608, 5.74, 9.256], [10.097, 8.523, 12.214], [4.364, 3.748, 6.566], [8.664, 5.103, 10.353], [0.842, 7.946, 13.136], [2.082, 4.79, 7.217], [4.171, 7.804, 8.174], [0.012, 1.104, 6.888], [5.825, 8.5, 12.154], [4.382, 6.175, 7.894], [0.307, 8.926, 5.896], [2.952, 1.602, 7.371], [1.656, 3.676, 13.755], [10.098, 9.197, 10.734], [7.081, 0.277, 14.421], [7.474, 7.316, 18.088], [5.263, 8.869, 7.539], [9.746, 2.629, 10.513], [9.273, 0.099, 10.751], [6.665, 4.502, 8.687], [2.588, 8.66, 10.907], [1.784, 2.932, 9.101], [0.81, 10.486, 6.0], [1.829, 3.612, 12.156], [8.231, 9.89, 6.133], [3.779, 10.064, 15.872], [6.432, 7.064, 11.738], [1.177, 9.214, 10.285], [1.941, 1.991, 11.799], [0.596, 0.721, 8.386], [8.638, 1.58, 10.979], [3.23, 4.294, 11.693], [3.448, 6.298, 5.525], [4.139, 8.991, 5.235], [1.096, 9.104, 14.233], [3.174, 1.014, 11.384], [7.348, 2.002, 10.067], [2.056, 1.378, 8.704], [3.157, 9.904, 11.858], [9.326, 8.223, 9.713], [0.281, 6.667, 13.946], [6.713, 6.79, 10.141], [8.312, 1.716, 12.574], [10.01, 4.2, 10.262], [5.678, 3.766, 10.932], [1.498, 8.148, 5.105], [10.365, 4.466, 8.693], [8.288, 1.382, 14.161], [6.758, 9.815, 5.475], [2.825, 8.132, 7.316], [6.272, 3.144, 9.566], [8.307, 6.558, 7.986], [2.994, 7.885, 5.708], [3.647, 8.114, 9.76], [3.02, 0.72, 9.787], [4.791, 4.429, 12.094], [8.932, 0.849, 6.525], [4.559, 1.457, 12.017], [9.318, 9.075, 5.207], [3.603, 5.219, 6.786], [0.397, 2.699, 6.778], [4.455, 2.186, 7.173], [5.073, 0.924, 6.336], [5.12, 6.066, 12.12], [0.671, 4.475, 11.365], [5.297, 2.321, 8.572], [10.45, 8.149, 7.315], [1.056, 3.74, 7.886], [2.132, 7.625, 12.128], [9.045, 8.014, 8.144], [8.076, 9.159, 7.566], [2.082, 5.713, 23.835], [7.784, 2.608, 15.124], [9.077, 5.713, 23.831], [9.085, 8.517, 18.39], [4.305, 8.88, 14.857], [3.809, 6.086, 19.742], [9.082, 9.808, 20.135], [7.34, 0.701, 19.764], [9.07, 2.903, 23.891], [2.076, 0.462, 23.841], [0.328, 1.754, 23.469], [0.332, 0.501, 21.885], [9.123, 3.298, 18.69], [9.084, 9.592, 22.371], [9.082, 0.464, 23.843], [0.328, 3.227, 22.083], [3.829, 7.002, 23.467], [9.297, 8.645, 16.086], [3.845, 7.42, 18.129], [5.579, 8.152, 23.894], [7.356, 6.019, 19.735], [5.575, 0.462, 23.827], [0.203, 9.978, 15.78], [7.337, 0.495, 21.885], [2.08, 4.34, 22.364], [3.816, 4.601, 18.374], [2.029, 1.878, 20.019], [9.059, 1.851, 20.1], [5.449, 3.358, 18.604], [5.498, 9.897, 20.138], [9.075, 4.338, 22.365], [7.315, 5.749, 21.885], [0.344, 6.018, 19.749], [3.813, 0.82, 19.843], [1.964, 3.383, 16.489], [5.572, 4.342, 22.368], [2.082, 2.905, 23.892], [9.016, 4.576, 20.224], [2.079, 8.155, 23.893], [4.217, 0.943, 15.076], [2.182, 9.905, 20.033], [3.814, 2.073, 18.247], [7.334, 8.473, 22.082], [5.606, 1.885, 20.024], [5.575, 5.71, 23.846], [0.228, 2.133, 18.243], [3.817, 0.493, 21.88], [0.241, 4.627, 18.239], [5.58, 9.584, 22.364], [5.572, 2.903, 23.892], [2.051, 7.093, 20.01], [3.83, 8.469, 22.074], [7.427, 10.047, 18.055], [3.824, 1.753, 23.461], [2.03, 3.336, 18.505], [3.826, 3.217, 22.066], [5.713, 4.574, 20.196], [7.329, 7.002, 23.469], [0.332, 8.473, 22.072], [0.334, 5.75, 21.88], [7.322, 3.223, 22.072], [0.313, 0.71, 19.708], [0.332, 7.006, 23.463], [2.081, 9.591, 22.366], [3.834, 5.746, 21.883], [7.252, 4.456, 15.971], [7.366, 2.141, 18.179], [9.094, 5.13, 15.569], [7.325, 1.756, 23.463], [9.084, 8.152, 23.895], [5.572, 3.244, 16.48], [6.518, 6.153, 15.33], [7.643, 6.732, 12.721], [2.266, 9.928, 16.433], [9.681, 0.852, 14.8], [0.243, 7.329, 18.096], [3.65, 3.267, 15.164], [5.635, 7.048, 20.024], [6.414, 1.053, 16.434], [4.751, 10.136, 17.195], [2.01, 4.593, 20.208], [7.408, 4.624, 18.03], [0.131, 10.0, 17.984], [8.61, 7.041, 14.579], [5.231, 10.25, 13.185], [4.6, 6.654, 14.354], [5.043, 4.072, 13.644], [3.078, 5.577, 15.21], [2.02, 8.521, 18.332], [0.93, 4.986, 15.398], [9.088, 7.125, 20.004], [5.7, 8.505, 18.394]]}, "structure_after_r2SCAN": {"cell_angstrom": [10.5, 10.5, 29.0], "elements": "Si Si O O O Si O Si Si O O Si O O Si O O O O O O Si O O Si Si Si Si O O O Si O O O O Si O Si O O O O O Si O O O Si O O Si O Si O O Si O O O Si O Si O O O O O Si O Si O O O O Hf O Hf O Hf O O Hf O Hf Hf O O Hf O O O Hf O Hf O Hf O O O Hf O Hf O Hf Hf O Hf O O O O O O O O O O O O Hf O O O O Hf Hf O O Hf O O O Hf Hf Hf O Hf O O Hf O O O O O O O Y O Gd O O O O Y Y Y O O Gd Gd O Gd", "tags": "01101100010001111011011010111101100111011111110010010011101000001100010021211111222212222112121221111122111221211121212122121212122221222111221111111111111111111111", "positions_angstrom": [[5.265, 9.789, 6.161], [7.598, 5.742, 9.229], [10.088, 8.467, 12.172], [4.364, 3.748, 6.566], [8.642, 5.112, 10.345], [0.815, 7.754, 13.03], [2.082, 4.79, 7.217], [4.171, 7.804, 8.174], [0.012, 1.104, 6.888], [5.688, 8.56, 11.846], [4.382, 6.175, 7.894], [0.307, 8.926, 5.896], [2.952, 1.602, 7.371], [1.65, 3.583, 13.674], [10.092, 9.163, 10.707], [7.122, 0.1, 14.138], [7.546, 6.958, 17.72], [5.263, 8.869, 7.539], [9.753, 2.623, 10.421], [9.286, 0.071, 10.677], [6.665, 4.502, 8.687], [2.559, 8.603, 10.864], [1.799, 2.935, 9.095], [0.81, 10.486, 6.0], [1.79, 3.557, 12.086], [8.231, 9.89, 6.133], [3.744, 9.95, 15.797], [6.279, 7.101, 11.588], [1.16, 9.18, 10.238], [1.836, 1.935, 11.708], [0.596, 0.721, 8.386], [8.656, 1.555, 10.854], [3.214, 4.191, 11.608], [3.448, 6.298, 5.525], [4.139, 8.991, 5.235], [1.173, 8.845, 14.157], [3.094, 0.966, 11.37], [7.37, 1.98, 9.954], [2.056, 1.378, 8.704], [3.074, 9.855, 11.84], [9.309, 8.181, 9.711], [0.216, 6.458, 13.766], [6.643, 6.787, 10.029], [8.309, 1.728, 12.426], [9.985, 4.205, 10.243], [5.707, 3.722, 10.926], [1.498, 8.148, 5.105], [10.365, 4.466, 8.693], [8.319, 1.229, 13.959], [6.758, 9.815, 5.475], [2.825, 8.132, 7.316], [6.286, 3.138, 9.538], [8.307, 6.558, 7.986], [2.994, 7.885, 5.708], [3.639, 8.103, 9.734], [3.027, 0.691, 9.766], [4.76, 4.433, 12.003], [8.932, 0.849, 6.525], [4.442, 1.439, 12.07], [9.318, 9.075, 5.207], [3.603, 5.219, 6.786], [0.397, 2.699, 6.778], [4.455, 2.186, 7.173], [5.073, 0.924, 6.336], [4.991, 6.085, 11.982], [0.644, 4.467, 11.339], [5.297, 2.321, 8.572], [10.45, 8.149, 7.315], [1.056, 3.74, 7.886], [2.102, 7.499, 12.006], [9.045, 8.014, 8.144], [8.076, 9.159, 7.566], [2.103, 5.336, 23.428], [7.801, 2.387, 14.983], [9.098, 5.336, 23.425], [9.116, 8.177, 18.043], [4.38, 8.753, 14.852], [3.834, 5.735, 19.363], [9.078, 9.446, 19.769], [7.363, 0.344, 19.414], [9.092, 2.527, 23.484], [2.097, 0.086, 23.434], [0.35, 1.378, 23.062], [0.353, 0.124, 21.479], [9.137, 2.926, 18.332], [9.105, 9.215, 21.965], [9.103, 0.087, 23.436], [0.349, 2.85, 21.676], [3.85, 6.626, 23.06], [9.286, 8.456, 15.806], [3.878, 7.013, 17.724], [5.6, 7.776, 23.488], [7.397, 5.674, 19.371], [5.596, 0.086, 23.421], [0.19, 9.812, 15.567], [7.358, 0.119, 21.478], [2.101, 3.964, 21.957], [3.823, 4.264, 18.024], [2.073, 1.447, 19.634], [9.089, 1.492, 19.731], [5.449, 3.022, 18.295], [5.576, 9.498, 19.797], [9.096, 3.961, 21.959], [7.336, 5.372, 21.478], [0.354, 5.651, 19.357], [3.871, 0.364, 19.378], [1.927, 3.03, 16.215], [5.593, 3.966, 21.961], [2.103, 2.528, 23.485], [9.057, 4.219, 19.835], [2.1, 7.778, 23.486], [4.288, 0.781, 15.003], [2.182, 9.499, 19.686], [3.816, 1.801, 17.925], [7.355, 8.097, 21.676], [5.602, 1.478, 19.629], [5.596, 5.334, 23.439], [0.248, 1.782, 17.905], [3.838, 0.117, 21.473], [0.229, 4.292, 17.816], [5.601, 9.208, 21.957], [5.593, 2.526, 23.485], [2.061, 6.702, 19.599], [3.852, 8.093, 21.668], [7.431, 9.734, 17.678], [3.845, 1.377, 23.054], [2.06, 2.939, 18.202], [3.848, 2.84, 21.66], [5.726, 4.226, 19.848], [7.35, 6.626, 23.062], [0.353, 8.097, 21.666], [0.355, 5.374, 21.473], [7.343, 2.846, 21.666], [0.339, 0.357, 19.371], [0.353, 6.63, 23.056], [2.102, 9.214, 21.959], [3.855, 5.37, 21.476], [7.169, 4.268, 15.703], [7.376, 1.839, 17.897], [8.991, 4.905, 15.298], [7.346, 1.38, 23.056], [9.106, 7.776, 23.488], [5.574, 2.996, 16.203], [6.465, 6.04, 15.236], [7.459, 6.796, 12.612], [2.202, 9.891, 16.21], [9.722, 0.67, 14.529], [0.246, 6.957, 17.676], [3.621, 3.123, 14.978], [5.669, 6.675, 19.618], [6.423, 0.788, 16.174], [4.536, 9.939, 17.248], [1.982, 4.207, 19.827], [7.403, 4.3, 17.721], [0.125, 9.656, 17.688], [8.556, 6.864, 14.413], [5.182, 10.162, 13.066], [4.535, 6.489, 14.335], [5.053, 4.146, 13.566], [3.024, 5.416, 15.176], [2.057, 8.157, 17.933], [0.848, 4.829, 15.403], [9.134, 6.77, 19.631], [5.729, 8.129, 17.998]]}, "run_times": ["melt and quench of 2 cells with the learned potential PET-MAD, 64 runs (164 atoms): 1,919 to 4,267 s each on 4 vCPUs (AMD EPYC, Intel Xeon).", "r²SCAN relaxation in VASP, 128 runs (164 atoms): 941 to 3,904 s each on 16 vCPUs (AMD EPYC, Intel Xeon).", "HSE06 single point in VASP, 4 runs (164 atoms): 1,253 to 2,311 s each on 16 vCPUs (AMD EPYC, Intel Xeon)."]}